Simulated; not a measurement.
{"formula": "Ba2BiPaS6", "space_group": "C2/m", "property": "electric field gradients and quadrupole couplings", "method": {"name": "r²SCAN+rVV10", "program": "dft", "known_error": "In our tests on 74 crystals, 83 quadrupole couplings of various elements lay typically 10% from the measured ones, and within 25% four times in five, though small ones can be far off."}, "notes": ["The gradients are for atoms at rest. Vzz is the tensor's principal value of largest size. A coupling is the size of eQVzz/h, for the isotope's tabulated quadrupole moment Q (Stone, IAEA, INDC(NDS)-0833, 2021, and for Bi arXiv:2503.19488). A site's number counts its element's sites in the structure's order. The gradients are calculated with harder PAW data than usual, which can change the gradients at elements other than Bi by about a tenth.", "Spin–orbit coupling is left out, which can move the gradients at and beside Bi and Pa. In our tests it moved some heavy elements' by next to nothing, and Bi's in Bi₂Se₃ by over half.", "The remaining notes are on the crystal's structure and ground state.", "Few compounds of Pa have been made, so a missing competing phase is likelier than usual.", "Without spin–orbit coupling, the gap in r²SCAN+rVV10 of a compound of Pb, Bi or Po can be far wider than the real one, as it is in PbTe and Bi₂Te₃.", "With spin–orbit coupling a gap in r²SCAN+rVV10 is usually too narrow, so it needn't be nearer the real one than the gap without."], "structure": {"cell": {"a": 12.702, "b": 7.29, "c": 7.507, "beta": 125.64}, "sites": [["Ba", "4i", 0.2501, 0, 0.7346], ["Bi", "2a", 0, 0, 0], ["Pa", "2d", 0, 0.5, 0.5], ["S", "4i", 0.2578, 0, 0.1573], ["S", "8j", 0.0574, 0.2535, 0.3154]], "relaxed_in": "r²SCAN+rVV10", "starting_structure": "a calculated one from the Alexandria database"}, "values": {"sites": {"Ba": {"Vzz_1e21_V_per_m2": -6.44, "asymmetry": 0.62, "isotope": "137Ba", "quadrupole_coupling_size_MHz": 36.8, "highest_NQR_line_MHz": 19.5}, "Bi": {"Vzz_1e21_V_per_m2": -2.09, "asymmetry": 0.45, "Vzz_axis": "towards a neighbouring S", "isotope": "209Bi", "quadrupole_coupling_size_MHz": 21.3, "highest_NQR_line_MHz": 3.49}, "Pa": {"Vzz_1e21_V_per_m2": 6.66, "asymmetry": 0.7}, "S1": {"Vzz_1e21_V_per_m2": 4.39, "asymmetry": 0.61, "isotope": "33S", "quadrupole_coupling_size_MHz": 7.37, "highest_NQR_line_MHz": 3.91}, "S2": {"Vzz_1e21_V_per_m2": 4.37, "asymmetry": 0.21, "isotope": "33S", "quadrupole_coupling_size_MHz": 7.33, "highest_NQR_line_MHz": 3.69}}}, "ground_state": {"method": "r²SCAN+rVV10", "program": "dft", "energy_above_hull_meV_per_atom": 5, "magnetic_order": "none"}, "notes_on_the_results": {"notes": ["By Löwdin's projections, Bi's p orbital along the axis of Vzz holds 0.71 electrons, and the two across it 0.70 each on average. These counts move charge from anions to cations, so they compare only between sites with like neighbours, and to about 0.03 electron. In our tests an imbalance of under 0.2 electron followed the gradient poorly."]}, "run_times": {"this_property": ["r²SCAN+rVV10 single point with electric field gradients (10 atoms, 5×5×5 k-mesh, 800 eV cutoff): 3.1 min on 4 vCPUs (Intel Xeon).", "r²SCAN+rVV10 single point (10 atoms, 5×5×5 k-mesh): 44 s on 4 vCPUs (Intel Xeon).", "Together these used 15 vCPU-minutes."]}}